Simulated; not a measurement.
{"formula": "MnFeRuGe", "space_group": "F-43m", "property": "plasma frequency and Fermi velocity", "method": {"name": "r²SCAN", "program": "The DFT code and BoltzTraP2 26.3.1", "known_error": "In our tests on 28 metals, its plasma frequencies missed the measured ones by 13% in the median and were mostly too high, most of all in the magnets Fe and FeSn, at 1.7 and 2.6 times the measured."}, "notes": ["BoltzTraP2 interpolated the bands from 213 irreducible k-points. The sums over the Fermi surface are at 300 K, without spin–orbit coupling, averaged over magnetic domains. The plasma frequency is Drude's, unscreened. All electrons are taken to have one mean free path λ, which isn't calculated. Correlations that make electrons heavier are left out.", "These are the figures of the magnetic order that is given, and can change much with that order.", "The remaining notes are on the crystal's structure and ground state.", "r²SCAN puts the magnetic metals Cr, Fe and Co too low in energy beside many of their compounds, so one that has been made can seem unstable, most of all where that element is among its competing phases.", "r²SCAN can give a metal moments that are too large, or that the real one lacks, and can choose the wrong order."], "caution": "The crystal's structure or ground state is in some doubt; see the notes after the results.", "values": {"plasma_frequency_eV": 3.23, "rms_fermi_velocity_1e5_m_per_s": 2.93, "resistivity_times_mean_free_path_1e-16_ohm_m2": 15.1}, "structure": {"cell": {"a": 5.892}, "sites": [["Mn", "4a", 0, 0, 0], ["Fe", "4c", 0.25, 0.25, 0.25], ["Ru", "4d", 0.75, 0.75, 0.75], ["Ge", "4b", 0.5, 0.5, 0.5]], "relaxed_in": "r²SCAN", "starting_structure": "a calculated one from the Open Quantum Materials Database"}, "ground_state": {"method": "r²SCAN", "program": "dft", "energy_above_hull_meV_per_atom": 92, "magnetic_order": "antiferromagnetic"}, "notes_on_the_results": {"notes": ["On their own k-mesh, these sums have 0.60 states per eV and atom at the Fermi level.", "The remaining notes are on the crystal's structure and ground state.", "In its magnetic order, a distortion strains the crystal by up to 1.3% and shifts atoms by up to 0.04 Å, which is averaged out in the structure that is given."]}, "run_times": {"this_property": ["r²SCAN single point with band energies, 3 runs (8 atoms, 864 k-points, spin-polarised): from 15 s (bands at 98 k-points) to 34 s (bands at 320 k-points) on 16 vCPUs (AMD EPYC), summing to 69 s.", "BoltzTraP2, band interpolation and Boltzmann transport, 2 runs (8 atoms, 12 bands): 5 s (98 irreducible k-points) and 6 s (213 irreducible k-points) on 4 vCPUs (AMD EPYC).", "Together these used 19 vCPU-minutes."]}}